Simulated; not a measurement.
{"formula": "Li4IrTcO6", "space_group": "C2", "property": "effective masses", "method": {"name": "r²SCAN without spin–orbit coupling or phonons, as the bare bands' conductivity masses, averaged over each edge's carriers at 300 K", "program": "The DFT code and BoltzTraP2 26.3.1"}, "notes": ["A carrier's mass is the harmonic mean over directions.", "The distance to the next band is the least at one k-point, among the states within 0.1 eV of the edge.", "A density-of-states mass is that of one band with both spins which would hold as many carriers.", "Spin–orbit coupling on its heavy atoms can change the masses markedly.", "The moments are held in their order, which a real crystal may have lost at 300 K. Another order, even of nearly the same energy, can halve or double a heavy mass.", "Coordinates of k are in the reciprocal axes of the conventional cell.", "The remaining notes are on the crystal's structure and ground state.", "r²SCAN can choose the wrong magnetic order, or give one to a crystal that really has none."], "caution": "Some of these results are doubtful; see the notes after them.", "values": {"electron_mass_mₑ": 7.2, "electron_masses_by_direction_mₑ": {"at 6° from [101]": 4.4, "at 6° from [10−1]": 8.8, "along b": 14}, "electron_density_of_states_mass_mₑ": 8.0, "effective_density_of_conduction_states_at_300_K_per_cm3": 5.7e+20, "conduction_bottom_at": "zone-boundary point k = (0.5, 0.5, −0.5)", "distance_to_the_next_conduction_band_of_its_spin_eV": 1.68, "distance_to_the_conduction_bottom_of_the_other_spin_eV": 0.41, "hole_mass_mₑ": 4.0, "hole_masses_by_direction_mₑ": {"at 12° from [10−1]": 2.1, "at 12° from [101]": 4.7, "along b": 17}, "hole_density_of_states_mass_mₑ": 5.1, "effective_density_of_valence_states_at_300_K_per_cm3": 2.9e+20, "valence_top_at": "near k = (0.41, 0, −0.55)", "distance_to_the_next_valence_band_of_its_spin_eV": 0.26, "distance_to_the_valence_top_of_the_other_spin_eV": 0.32}, "structure": {"cell": {"a": 5.195, "b": 8.422, "c": 5.207, "beta": 110.11}, "sites": [["Li", "2a", 0, 0, 0], ["Li", "2a", 0, 0.3278, 0], ["Li", "2a", 0, 0.656, 0], ["Li", "2b", 0, 0.4967, 0.5], ["Ir", "2b", 0, 0.149, 0.5], ["Tc", "2b", 0, 0.8432, 0.5], ["O", "4c", 0.241, 0.6685, 0.7242], ["O", "4c", 0.2468, 0.4915, 0.2367], ["O", "4c", 0.2496, 0.3216, 0.7228]], "relaxed_in": "r²SCAN", "starting_structure": "a calculated one from the Open Quantum Materials Database"}, "ground_state": {"method": "r²SCAN", "program": "dft", "energy_above_hull_meV_per_atom": 9, "magnetic_order": "ferromagnetic", "kind_of_order_is_decided_in_this_method": false}, "notes_on_the_results": {"notes": ["The gap of these bands, 0.86 eV, is well under HSE06's, 1.92, so their edges may be other states than the real ones, or have other shapes.", "The remaining notes are on the crystal's structure and ground state.", "The magnetic order is undecided, since the lowest states are too close to rank with confidence.", "The gap depends on the order: in r²SCAN and on the same k-points, another state, with opposed spins and no net moment, has a gap that is 0.14 eV wider.", "Without a U, the gap in r²SCAN of a compound with moments on an open d shell can be several times too narrow."], "on_the_method": {"known_error": "We have no test on magnets or on bands as narrow as its electrons' and holes', whose masses depend strongly on the functional, and whose real carriers often hop as small polarons."}}, "run_times": {"this_property": ["r²SCAN single point with band energies, 6 runs (12 atoms, 392 k-points, spin-polarised): from 17 s (bands at 282 k-points) to 36 s (bands at 320 k-points) on 16 vCPUs, summing to 2.6 min.", "BoltzTraP2, band interpolation and Boltzmann transport (12 atoms, 5 bands, 532 irreducible k-points): 10 s on 4 vCPUs (Intel Xeon).", "Together these used 42 vCPU-minutes."]}}